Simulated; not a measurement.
{"material": "amorphous Si₃₈H₃₅C₂₇ at 2.136 g/cm³", "family": "covalent amorphous films", "design": {"base": "Si", "second": "H", "second_percent": 35, "third": "C", "third_percent": 27, "fourth": null, "fourth_percent": 0, "packing": 95}, "nominal_atomic_percent": {"C": 27.0, "H": 35.0, "Si": 38.0}, "method": "One cell of this glass, which learned potentials quenched from the melt and DFT then relaxed. One cell's values scatter about the glass's. Springs hindered gas molecules from forming while it was hot, and where there is Si they also hinder any O from bonding to C or H. The density is an input. So fast a quench leaves far more dangling bonds than a real film has, and the composition may really crystallise or unmix. VASP then calculated the cells in r²SCAN+rVV10 at one k-point, without spin. A cell counts as relaxed if no force is over 0.15 eV/Å. A learned potential proposes how the ions follow a strain or a field, and directions in which it slides are pinned. That can leave one cell's modulus a fifth too high. The moduli are Voigt's averages, an upper bound. Neighbours are counted within 0.4 Å of the sum of their covalent radii but not across four-membered rings, and their means are over the atoms other than hydrogen. The mean bond length averages each kind of bond's median, and leaves out bonds to hydrogen. The formation energy is from the elements' crystals and molecules, whose runs had their own cutoff and k-meshes, with no correction. The electrons' responses are plain r²SCAN's. The spectrum is of independent electrons on a finer mesh, with the empty bands raised by HSE06's shift. The index is at 633 nm, from ε∞ in a finite field, with that spectrum's dispersion. A defect's absorption can pull a cell's index below √ε∞.", "check_against_measurements": {"summary": "Against measurements on deposited films, at their measured densities, this method's mean error, and its root-mean-square error in a change, were: Young's modulus 15% high and 31% (9 cases, and 4 with no value); index 31% high and 76% (10 cases, and 7 with no value); dielectric constant κ 4% low and 23% (13 cases, and 1 with no value). Over amorphous materials of all sorts, they were 1% high and 2% for 50 bond lengths, and 1% high and 13% for 53 coordination numbers. The index did no better than predicting no change. No formation energy or thermal conductivity was compared.", "properties": {"Young's modulus": {"bar": "missed, with an error in a change of 31%, against a bar of 22% and 143% for predicting no change", "least_change_taken_as_resolved": "37%"}, "dielectric constant κ": {"bar": "missed, with an error in a change of 23%, against a bar of 15% and 40% for predicting no change", "least_change_taken_as_resolved": "27%"}, "mean bond length": {"bar": "missed, with an error in a change of 2.7% among films, against a bar of 2% and 22% for predicting no change", "least_change_taken_as_resolved": "4%"}, "mean coordination number": {"bar": "missed, with an error in a change of 13% (15% among films), against a bar of 10% and 69% for predicting no change", "least_change_taken_as_resolved": "17%"}}, "failed": {"refractive index": "an error in a change of 76%, against a bar of 3.5% and 18% for predicting no change"}}, "caution": "Some of these results are doubtful; see the notes after them.", "atoms_in_the_cell": {"C": 36, "H": 46, "Si": 50}, "density_g_per_cm3": 2.136, "youngs_modulus_gpa": 115.542, "mean_coordination": 3.953, "mean_bond_length_angstrom": 1.916, "formation_energy_ev_per_atom": 0.062, "pressure_gpa": 1.37, "bulk_modulus_gpa": 69.424, "shear_modulus_gpa": 47.252, "failures": [], "structure_from_the_learned_potential": {"cubic_cell_side_angstrom": 11.354, "positions_angstrom": {"C": [[6.169, 1.415, 5.153], [7.601, 11.17, 7.564], [4.155, 3.371, 5.316], [0.834, 2.379, 5.062], [10.572, 7.641, 9.47], [10.052, 1.189, 8.251], [1.908, 1.62, 8.011], [0.528, 10.584, 9.253], [9.932, 9.613, 7.266], [8.874, 10.134, 10.101], [9.563, 3.827, 6.412], [5.456, 10.221, 6.034], [4.274, 4.121, 8.15], [9.734, 6.777, 6.618], [3.17, 10.145, 7.821], [7.61, 7.974, 8.373], [8.255, 5.326, 1.967], [8.61, 7.863, 0.264], [3.221, 0.628, 5.38], [0.685, 2.172, 10.614], [4.85, 1.204, 7.886], [7.363, 2.791, 7.534], [9.313, 1.073, 5.421], [9.954, 3.486, 3.257], [7.707, 8.672, 5.458], [0.371, 8.016, 4.857], [3.053, 0.197, 10.467], [3.032, 6.009, 5.57], [0.688, 10.908, 6.156], [10.458, 5.167, 0.358], [6.27, 5.586, 6.486], [2.294, 8.442, 10.187], [2.83, 9.089, 4.947], [7.158, 4.045, 4.504], [1.207, 8.095, 7.411], [4.576, 7.201, 8.529]], "H": [[10.27, 8.313, 2.576], [7.929, 10.344, 1.352], [5.937, 2.792, 9.92], [2.142, 4.222, 3.402], [9.514, 3.639, 9.227], [7.803, 5.277, 10.581], [5.74, 10.636, 3.3], [2.225, 5.269, 5.646], [2.029, 6.303, 0.582], [5.962, 6.405, 3.681], [7.514, 2.683, 2.203], [9.56, 10.189, 3.727], [7.486, 7.904, 2.74], [4.192, 5.199, 3.02], [3.414, 5.492, 10.401], [10.318, 10.035, 1.193], [0.108, 5.151, 7.835], [1.553, 4.115, 0.836], [2.093, 0.199, 2.85], [0.293, 5.238, 5.442], [11.345, 7.738, 0.674], [6.168, 6.859, 1.052], [4.199, 7.367, 0.568], [1.851, 4.063, 6.979], [5.356, 2.882, 2.831], [8.848, 5.567, 8.855], [4.501, 9.081, 2.619], [8.448, 3.197, 0.122], [3.981, 11.282, 10.986], [3.392, 2.85, 10.725], [7.825, 1.31, 9.936], [2.327, 8.458, 1.545], [9.555, 1.552, 1.218], [1.778, 4.1, 9.291], [5.557, 10.081, 8.861], [6.327, 9.013, 10.661], [8.433, 0.752, 2.831], [2.565, 1.823, 1.295], [0.669, 10.33, 3.35], [0.188, 1.279, 2.447], [0.693, 1.667, 4.221], [1.135, 10.256, 0.586], [1.464, 6.022, 9.281], [4.385, 0.826, 2.803], [5.755, 5.338, 10.084], [2.046, 6.296, 2.994]], "Si": [[10.619, 2.307, 1.918], [8.69, 7.191, 5.07], [6.079, 7.186, 7.494], [4.189, 8.338, 3.87], [0.345, 1.179, 9.136], [6.366, 11.029, 4.585], [2.042, 7.608, 5.806], [10.136, 5.254, 2.361], [7.653, 8.645, 10.106], [1.735, 10.201, 10.591], [10.3, 7.053, 11.226], [3.352, 6.213, 3.697], [7.629, 4.137, 6.315], [8.654, 4.655, 0.255], [0.255, 3.623, 0.283], [10.342, 9.522, 9.143], [4.471, 5.567, 9.371], [1.337, 9.972, 7.662], [5.897, 8.515, 5.571], [1.622, 1.14, 6.205], [9.021, 9.717, 0.568], [1.041, 7.414, 9.114], [3.112, 1.012, 3.526], [2.744, 7.58, 0.423], [9.159, 6.911, 8.352], [10.291, 0.028, 6.691], [9.227, 2.871, 7.997], [10.528, 7.297, 3.624], [3.297, 0.506, 8.633], [7.626, 1.305, 6.361], [6.863, 5.843, 4.707], [5.698, 2.984, 4.264], [8.12, 3.781, 2.988], [3.655, 10.31, 6.003], [2.463, 3.451, 8.174], [8.549, 0.32, 9.104], [8.649, 11.306, 4.062], [10.692, 5.233, 6.576], [4.437, 4.877, 6.414], [3.541, 8.569, 8.805], [2.394, 1.823, 11.173], [5.664, 2.775, 8.466], [5.822, 10.97, 7.699], [10.286, 2.762, 5.021], [10.904, 8.176, 6.519], [2.501, 3.093, 4.292], [7.552, 6.999, 1.561], [8.132, 9.379, 7.101], [1.073, 9.733, 4.631], [4.555, 1.66, 6.06]]}}, "structure_relaxed_by_dft": {"cubic_cell_side_angstrom": 11.354, "positions_angstrom": {"C": [[6.162, 1.416, 5.16], [7.597, 11.169, 7.57], [4.14, 3.361, 5.301], [0.826, 2.385, 5.07], [10.595, 7.641, 9.481], [10.052, 1.197, 8.261], [1.896, 1.627, 8.002], [0.524, 10.585, 9.244], [9.927, 9.619, 7.255], [8.875, 10.135, 10.099], [9.558, 3.84, 6.424], [5.441, 10.203, 6.052], [4.275, 4.129, 8.141], [9.754, 6.765, 6.641], [3.158, 10.153, 7.803], [7.63, 7.974, 8.391], [8.242, 5.328, 1.982], [8.614, 7.875, 0.282], [3.22, 0.627, 5.373], [0.683, 2.152, 10.631], [4.843, 1.21, 7.89], [7.362, 2.782, 7.553], [9.315, 1.087, 5.428], [9.937, 3.494, 3.28], [7.654, 8.547, 5.556], [0.345, 8.03, 4.838], [3.058, 0.186, 10.454], [3.05, 6.008, 5.541], [0.682, 10.914, 6.151], [10.455, 5.185, 0.377], [6.279, 5.565, 6.497], [2.328, 8.432, 10.159], [2.81, 9.1, 4.918], [7.143, 4.027, 4.511], [1.192, 8.1, 7.389], [4.608, 7.26, 8.408]], "H": [[10.162, 8.318, 2.577], [7.912, 10.37, 1.334], [5.936, 2.811, 9.941], [2.143, 4.197, 3.368], [9.528, 3.657, 9.244], [7.803, 5.316, 10.598], [5.764, 10.599, 3.32], [2.249, 5.254, 5.599], [2.059, 6.261, 0.514], [5.955, 6.449, 3.736], [7.506, 2.639, 2.227], [9.549, 10.103, 3.892], [7.458, 7.915, 2.756], [4.212, 5.197, 2.981], [3.497, 5.616, 10.363], [10.316, 10.05, 1.232], [0.118, 5.142, 7.873], [1.578, 4.15, 0.81], [2.086, 0.174, 2.854], [0.324, 5.236, 5.46], [11.353, 7.772, 0.707], [6.157, 6.857, 1.057], [4.21, 7.372, 0.601], [1.854, 4.075, 6.976], [5.332, 2.889, 2.82], [8.821, 5.562, 8.887], [4.452, 9.123, 2.571], [8.449, 3.204, 0.129], [3.998, 11.271, 10.958], [3.388, 2.849, 10.656], [7.811, 1.326, 9.938], [2.272, 8.417, 1.527], [9.535, 1.566, 1.248], [1.784, 4.073, 9.326], [5.536, 10.097, 8.889], [6.321, 9.011, 10.665], [8.484, 0.635, 2.824], [2.617, 1.845, 1.283], [0.618, 10.36, 3.343], [0.158, 1.284, 2.485], [0.683, 1.647, 4.244], [1.138, 10.207, 0.579], [1.516, 6.016, 9.237], [4.379, 0.784, 2.803], [5.847, 5.411, 9.96], [2.033, 6.252, 2.978]], "Si": [[10.618, 2.331, 1.925], [8.702, 7.118, 5.113], [6.171, 7.166, 7.481], [4.124, 8.361, 3.799], [0.348, 1.18, 9.147], [6.348, 11.055, 4.6], [2.022, 7.606, 5.779], [10.123, 5.253, 2.382], [7.66, 8.645, 10.131], [1.74, 10.193, 10.579], [10.314, 7.075, 11.249], [3.356, 6.199, 3.659], [7.636, 4.118, 6.324], [8.649, 4.664, 0.261], [0.271, 3.627, 0.295], [10.349, 9.522, 9.149], [4.523, 5.611, 9.299], [1.33, 9.972, 7.653], [5.87, 8.56, 5.437], [1.625, 1.142, 6.202], [9.026, 9.741, 0.578], [1.065, 7.411, 9.094], [3.105, 1.003, 3.516], [2.753, 7.564, 0.403], [9.184, 6.898, 8.381], [10.297, 0.046, 6.701], [9.23, 2.879, 8.017], [10.505, 7.311, 3.608], [3.283, 0.512, 8.624], [7.628, 1.307, 6.36], [6.853, 5.808, 4.714], [5.685, 2.972, 4.256], [8.103, 3.766, 2.99], [3.635, 10.313, 5.995], [2.457, 3.452, 8.177], [8.555, 0.334, 9.116], [8.662, 11.273, 4.11], [10.721, 5.222, 6.597], [4.434, 4.859, 6.401], [3.568, 8.611, 8.781], [2.412, 1.817, 11.163], [5.662, 2.773, 8.483], [5.814, 10.974, 7.714], [10.281, 2.767, 5.029], [10.896, 8.18, 6.513], [2.479, 3.083, 4.278], [7.542, 7.01, 1.572], [8.132, 9.383, 7.156], [1.049, 9.758, 4.619], [4.54, 1.663, 6.067]]}}, "notes_on_the_results": {"known_limit": "A later test found that the cells of amorphous Si₃₈H₃₅C₂₇ at 2.136 g/cm³ (a packing of 95) have partly unmixed. On average, H is 56% of the atoms in a cell's richer half and 15% in the other, where a random mix would give about 42% and 28%. The means over the cells may therefore depend on their size, and needn't be a uniform film's. "}, "run_times": ["melt and quenches on learned NEPs in LAMMPS, and an anneal on PET-MAD-S 1.6, 6 runs (131 to 132 atoms): 7,036 to 11,111 s each on 4 vCPUs (AMD EPYC).", "r²SCAN+rVV10 relaxation in VASP, 6 runs (131 to 132 atoms): 360 to 1,179 s each on 16 vCPUs (AMD EPYC, Intel Xeon).", "r²SCAN response to a field in VASP, 4 runs (131 to 132 atoms): 601 to 2,126 s each on 16 vCPUs (AMD EPYC, Intel Xeon).", "r²SCAN+rVV10 force constants in VASP, 4 runs (131 to 132 atoms): 485 to 924 s each on 16 vCPUs (AMD EPYC, Intel Xeon).", "r²SCAN+rVV10 elastic constants in VASP, 6 runs (131 to 132 atoms): 791 to 1,639 s each on 16 vCPUs (AMD EPYC).", "HSE06 levels in VASP, 4 runs (131 to 132 atoms): 86 to 151 s each on 16 vCPUs (AMD EPYC, Intel Xeon).", "r²SCAN optical spectrum in VASP, 4 runs (131 to 132 atoms): 421 to 594 s each on 16 vCPUs (AMD EPYC, Intel Xeon)."]}